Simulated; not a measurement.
{"formula": "Tl2O", "space_group": "R-3m", "property": "quasiparticle band gap", "method": {"name": "G₀W₀ from r²SCAN, without phonons or spin–orbit coupling, but for the values that name the coupling", "program": "dft", "known_error": "In our tests on nine simple compounds of Tl, Pb or Bi, G₀W₀ from r²SCAN was 0.3 eV too wide on average with spin–orbit coupling."}, "notes": ["For the gap with spin–orbit coupling, each band edge is moved as the coupling moves it in r²SCAN.", "The DFT code gives the quasiparticle levels, and our own scripts extrapolate them in plane waves and k-points and interpolate them onto a denser mesh of k-points.", "Coordinates of k are in the reciprocal axes of the conventional cell."], "caution": "Some of these results are doubtful; see the notes after them.", "values": {"band_gap_eV": 1.07, "gap_type": "indirect", "valence_top_at": "near k = (0.06, 0.06, 0)", "conduction_bottom_at": "zone-boundary point k = (0.5, 0, 0.5)", "least_direct_gap_eV": 1.19, "least_direct_gap_at": "Γ", "numerical_error_eV": 0.09, "quasiparticle_weight_at_valence_top": 0.71, "quasiparticle_weight_at_conduction_bottom": 0.79, "gap_between_the_same_states_in_r²SCAN_eV": 0.85, "gap_between_the_same_states_with_bare_exchange_eV": 6.4, "band_gap_with_spin_orbit_eV": 0.97, "least_direct_gap_with_spin_orbit_eV": 1.08}, "structure": {"cell": {"a": 3.502, "c": 38.315}, "sites": [["Tl", "6c", 0, 0, 0.1225], ["Tl", "6c", 0, 0, 0.2897], ["O", "6c", 0, 0, 0.4165]], "relaxed_in": "r²SCAN+rVV10", "starting_structure": "a measured one from the Crystallography Open Database"}, "ground_state": {"method": "r²SCAN+rVV10", "program": "dft", "energy_above_hull_meV_per_atom": 0, "band_gap_eV": 0.79, "band_gap_with_spin_orbit_eV": 0.68, "magnetic_order": "none"}, "notes_on_the_results": {"notes": ["G₀W₀ starts from r²SCAN without rVV10, whose gap on this structure is 0.82 eV.", "In r²SCAN+rVV10 the valence-band top is at a point near k = (0, 0.44, 1), where G₀W₀'s band is too near its own top to tell which is higher.", "On 128 k-points, with the screening and the empty bands cut off at 100 eV, G₀W₀'s gap is an unconverged 0.67 eV. Extrapolating the mesh, from 49 and 128 points, changes that by −0.03 eV. Extrapolating the basis, by runs with harder PAW files and cutoffs of up to 260 eV on a coarser mesh, and by a remainder that is fitted to higher cutoffs in small cells, changes it by +0.43 eV. An edge lies between the mesh's points, where the correction is interpolated. The numerical error is about ±0.09 eV, mostly from the basis."]}, "run_times": {"this_property": ["G₀W₀@r²SCAN quasiparticle energies with their ground state, 4 runs (6 atoms): from 7 s (49 k-points, 340 bands, 100 eV screening cutoff) to 21 s (16 k-points, 701 bands, 165 eV screening cutoff) on 4 vCPUs, summing to 50 s.", "G₀W₀@r²SCAN quasiparticle energies with their ground state, 2 runs (6 atoms): 12 s (128 k-points, 340 bands, 100 eV screening cutoff) and 13 s (16 k-points, 1,340 bands, 260 eV screening cutoff) on 16 vCPUs (AMD EPYC).", "r²SCAN+rVV10 single point with band energies, 2 runs (6 atoms, 196 k-points): 3 s (bands at 7 k-points) and 3 s (bands at 4 k-points) on 4 vCPUs (AMD EPYC).", "r²SCAN single point, 2 runs (6 atoms): 4 s (100 k-points) and 6 s (289 k-points) on 4 vCPUs (AMD EPYC).", "r²SCAN single point with band energies, 4 runs (6 atoms, 196 k-points): from 7 s (bands at 54 k-points) to 10 s (bands at 112 k-points) on 4 vCPUs (AMD EPYC), summing to 33 s.", "r²SCAN+SOC single point with band energies (6 atoms, 128 k-points, with a search for the band edges over many further k-points): 12 s on 16 vCPUs (AMD EPYC).", "r²SCAN single point with band energies (6 atoms, 196 k-points, bands at 3 k-points): 5 s on 4 vCPUs (Intel Xeon).", "Together these used 17 vCPU-minutes."]}}